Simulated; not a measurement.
{"step": "Ti(CH3)(Cp)* → Ti(Cp)* + CH3*", "abbreviations": {"Cp": "cyclopentadienyl, C5H5"}, "face": "C54-TiSi₂(131)", "about": "Part of a network of reactions for the thermal atomic layer deposition of TiSi2 on itself. The slab was cut from the crystal at rev-vdW-DF2's lattice (a = 4.805, b = 8.267, c = 8.541 Å), and is 7.5 Å thick, with its lowest 50% of atoms held and Si and Ti outermost. In rev-vdW-DF2 its surface energy is 10% above that of the lowest face that was tried, (111), at chemical potentials midway between those of the film's equilibria with its two neighbouring solids. In rev-vdW-DF2's tests of this slab with Cl, CO and an adatom, a finer k-mesh than the energies' moved an energy of adsorption by up to 0.01 eV (0.8%), a wider cell (where the site was the same) by 0.008 eV (0.5%), and more held layers by 0.01 eV (0.7%), where the percentages are of those energies' mean size. By rev-vdW-DF2's static energies this ending would take up more Si even at the film's Si-poor limit, so a lone fragment here binds to a face that would probably be partly covered. The film is taken to be this form of the crystal, though it may grow in another, or be amorphous.", "method": "Plane-wave PAW DFT in our DFT code. rev-vdW-DF2 made the structures and vibrations, from starts that learned potentials proposed, and r²SCAN+rVV10, optB88-vdW and RPBE are single points on those structures. optB88-vdW is close kin to rev-vdW-DF2, so their agreement shows little, and RPBE has no dispersion, so it binds large fragments too weakly. A star marks what is adsorbed. Each fragment is alone in its cell on a clean face, where a film that grows is crowded and rough. Energies are electronic, with no zero-point energy unless they say so. The slab is Ti24Si48, with its lowest 36 atoms held, in a cell of 1.11 nm² by 25 Å, with a dipole correction. Its k-mesh is 2×2 shifted for structures and 3×3 shifted for energies, which are extrapolated from a Gaussian smearing of 0.2 eV. Each energy had a search for lower electronic states. rev-vdW-DF2's also tested for a magnet, and the other methods have spin only where it found one. Wavenumbers are with the slab held still, so by the reduced mass the stretch of a bond to one of its atoms is too low, by up to about half where that atom is much the lighter. Reactants and products are each at their lowest found, and apart, from runs that aren't among those timed here. Atoms count as bonded within 1.22 times the sum of their covalent radii plus 0.1 Å, and hollows of different stacking aren't told apart.", "search": "The learned potential PET-MAD began 18 scans and 40 guesses with the bonds half made, and refined the lowest, which it also tried at 24 other places. Another learned potential climbed from 32 copies of the lowest tops. DFT tried 4 of the lowest paths, and a lower one may exist. Moves between sites and conformers are taken to be faster than the step. One calculator jumped between all these structures, which is the likely cause of any warning on its trajectory's energy.", "known_errors": ["Against 15 barriers of small molecules on Ru, Rh, Ir and NiAl, derived from measurements (three are those of functionals that match molecular beams, one of them RPBE), the mean absolute error was 0.41 eV (46% of the mean size) in rev-vdW-DF2, 0.50 (55%) in r²SCAN+rVV10, 0.35 (39%) in optB88-vdW and 0.16 (18%) in RPBE. On average rev-vdW-DF2 put the 7 from the gas 0.56 eV (77%) too low, the 5 splittings on the surface 0.29 eV (31%) too low and the 3 recombinations 0.28 eV (22%) too high. In rev-vdW-DF2, 29 differences between them of over 0.2 eV (0.87 on average) were 58% off, and 86% had the right sign. So rev-vdW-DF2 missed our pass mark (0.2 eV and 25%, with differences under 50% off and 85% right in sign). RPBE met it. Trends between faces are barely tested. No measured case had a halogen, a precursor or a large ligand, or was on Mo or a silicide.", "In all 26 whole reactions that were checked against tabulated enthalpies (of metal halides, carbonyls and RuO₄), all four methods put the way from the gaseous precursor to the film too far uphill, by a mean 1.6 to 1.9 eV a molecule (47% to 57% of the mean size). Their spread doesn't show this error, and how it's shared among the steps is unknown.", "A random 162 steps were searched again on PET-MAD alone, about three times as hard and from another seed. In rev-vdW-DF2 its top was over 0.1 eV lower (about 14% of a typical barrier) in 24, and that much higher in 11. Only 10 of the lower ones were converged saddles that lead to the products, and those were at most 0.5 eV lower.", "As a test of the program alone, VASP made r²SCAN+rVV10 single points on the same structures for 1099 steps of smaller fragments without spin. Its barriers differed from our DFT code's by a mean 0.004 eV (0.6% of their mean size), and by at most 0.03."], "outcome": "The top is a saddle that was converged on DFT's forces, with a negative curvature along its mode. DFT relaxations from its two sides gave the structures before and after it. Those could stop at 0.05 eV/Å, so either may be a shelf and no true minimum.", "top_above_the_reactants_eV": {"rev-vdW-DF2": 1.04, "r²SCAN+rVV10": 1.16, "optB88-vdW": 1.04, "RPBE": 1.05, "range": "0.12 eV, 11% of their mean size (0.12 eV without RPBE)"}, "reaction_energy_eV": {"rev-vdW-DF2": 0.67, "r²SCAN+rVV10": 0.58, "optB88-vdW": 0.65, "RPBE": 0.54, "range": "0.13 eV, 21% of their mean size (0.09 eV without RPBE)", "signs": "agree"}, "rates": {"about": "By transition-state theory, at kT/h over the highest in free energy of the top and the two sides, with no tunnelling, diffusion or count of equivalent paths. Where two fragments meet, a constant is per site, and is to be multiplied by both coverages. The adsorbate's atoms vibrate harmonically on a rigid slab, with imaginary modes and those under 50 cm⁻¹ raised to that, which understates the entropy of what is loosely bound.", "°C": [200, 300, 400], "forward": {"rev-vdW-DF2_zero_point_change_to_the_top_eV": -0.03, "rev-vdW-DF2_prefactor_over_the_top_at_300_°C_per_s": "9.2e+12", "log10_rate_constant_per_s": {"rev-vdW-DF2": [2.2, 4.1, 5.5], "r²SCAN+rVV10": [1.0, 3.1, 4.6], "optB88-vdW": [2.2, 4.1, 5.4], "RPBE": [2.1, 4.1, 5.4], "range": [1.2, 1.0, 0.9], "range_without_RPBE": [1.2, 1.0, 0.9]}}, "backward": {"rev-vdW-DF2_zero_point_change_to_the_top_eV": -0.05, "rev-vdW-DF2_prefactor_over_the_top_at_300_°C_per_s": "5.6e+12", "log10_rate_constant_per_s": {"rev-vdW-DF2": [9.3, 9.9, 10.4], "r²SCAN+rVV10": [7.1, 8.1, 8.8], "optB88-vdW": [9.1, 9.7, 10.2], "RPBE": [7.9, 8.8, 9.4], "range": [2.2, 1.8, 1.6], "range_without_RPBE": [2.2, 1.8, 1.6]}}}, "in_rev-vdW-DF2": {"apart": {"Ti(CH3)(Cp)*": "Ti to 3 Si and 2 Ti; C to 1 Ti (×2); H to 1 Ti (×2)", "Ti(Cp)*": "Ti to 3 Si and 2 Ti; C to 1 Ti", "CH3*": "C to 1 Si"}, "along_the_path": {"before": {"eV_against_the_top_on_the_structures_mesh": -1.03, "parting_Ti1–C2_Å": 2.31, "bonded": "Ti to 3 Si and 2 Ti; C to 1 Ti (×2); H to 1 Ti (×2)"}, "top": {"eV_against_the_top_on_the_structures_mesh": 0.0, "parting_Ti1–C2_Å": 3.96, "bonded": "Ti to 3 Si and 2 Ti; C to 1 Ti (×2); H to 1 Ti"}, "after": {"eV_against_the_top_on_the_structures_mesh": -0.07, "parting_Ti1–C2_Å": 4.28, "bonded": "Ti to 3 Si and 2 Ti; C to 1 Si and 1 Ti; H to 1 Ti; C to 1 Ti"}}, "at_the_top": {"bonds_to_the_slab_Å": {"Ti1–Si(s)": [2.5, 2.56, 2.61], "Ti1–Ti(s)": [2.83, 3.03], "C2–Ti(s)": [2.14], "H4–Ti(s)": [2.04], "C6–Ti(s)": [2.55]}, "own_bonds_Å": {"C2–H4": 1.16, "Ti1–C6": 2.3, "Ti1–C8": 2.35, "C6–C8": 1.43, "Ti1–C10": 2.37, "C8–C10": 1.41, "Ti1–C12": 2.38, "C10–C12": 1.43, "Ti1–C14": 2.36, "C6–C14": 1.44, "C12–C14": 1.41}, "bader_charge_e": 0.15, "bader_charges_e": {"Ti1": 1.22, "C2": -0.43, "C6": -0.28, "C8": -0.14, "C10": -0.16, "C12": -0.14, "C14": -0.13}, "work_function_eV": {"clean": 4.38, "with_it": 3.96}, "d_band_centre_of_the_bonded_atoms_when_clean_eV": 0.95, "largest_move_of_a_slab_atom_Å": 0.22, "wavenumbers_cm-1": "21i 56 71 84 151 157 165 184 192 297 305 362 417 586 594 611 740 768 777 816 827 835 871 933 950 996 1037 1050 1102 1208 1225 1257 1324 1351 1399 1402 1411 2365 2843 2976 3042 3121 3126 3134 3145", "structure_Å": "Ti1 0.00 0.00 1.41; C2 3.45 1.92 1.73; H3 3.28 2.94 2.09; H4 2.52 1.31 2.05; H5 4.31 1.47 2.25; C6 -1.05 -1.74 2.48; H7 -1.55 -2.66 2.11; C8 0.27 -1.68 3.03; H9 1.04 -2.44 2.89; C10 0.42 -0.45 3.70; H11 1.33 -0.09 4.19; C12 -0.82 0.25 3.63; H13 -1.02 1.24 4.03; C14 -1.74 -0.55 2.91; H15 -2.77 -0.30 2.67; Si(s) 1.04 -1.02 -0.63; Si(s) -1.82 0.33 -0.44; Si(s) -0.12 2.22 0.15; Ti(s) -1.17 -2.15 -0.03; Ti(s) 2.48 1.06 0.02"}}, "run_times": ["a search for a fragment's poses with the learned potential PET-MAD (87 atoms): 911 s on 16 vCPUs (AMD EPYC).", "a search for a step's saddles with the learned potential PET-MAD (87 atoms): 1,056 s on 16 vCPUs (Intel Xeon).", "rev-vdW-DF2 search for a saddle and its ends in our DFT code, with the learned potential PET-MAD choosing the steps, 2 runs (87 atoms): 324 to 652 s each on 16 vCPUs (AMD EPYC).", "rev-vdW-DF2 relaxation of a slab in our DFT code (72 atoms): 31 s on 16 vCPUs (AMD EPYC).", "rev-vdW-DF2 single point on a slab in our DFT code, with a search for lower electronic states, 3 runs (72 to 87 atoms): 14 to 344 s each on 16 vCPUs (AMD EPYC, Intel Xeon).", "r²SCAN+rVV10 single point on a slab in our DFT code, with a search for lower electronic states, 2 runs (72 to 87 atoms): 100 to 104 s each on 16 vCPUs (AMD EPYC).", "optB88-vdW single point on a slab in our DFT code, with a search for lower electronic states, 2 runs (72 to 87 atoms): 31 to 59 s each on 16 vCPUs (AMD EPYC, Intel Xeon).", "RPBE single point on a slab in our DFT code, with a search for lower electronic states, 2 runs (72 to 87 atoms): 31 to 40 s each on 16 vCPUs (AMD EPYC, Intel Xeon).", "searches for saddles and their ends with a learned potential, and not DFT (87 atoms): 33 s on one shared H100.", "rev-vdW-DF2 force constants of an adsorbate by finite differences in our DFT code, 3 runs (87 atoms): 256 to 692 s each on 16 vCPUs (AMD EPYC, Intel Xeon)."]}